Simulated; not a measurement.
{"formula": "Ga2S3", "space_group": "Cc", "property": "surface energy and band edges", "of": {"face": "(1 0 -1)", "terminations": ["S, with Ga at 0.54 Å and S at 1.25 Å beneath it as cut", "S, with Ga at 0.54 Å and S at 1.02 Å beneath it as cut"]}, "method": {"name": "r²SCAN on a slab", "program": "dft"}, "notes": ["The cut breaks 6.4 Ga–S (2.31 to 2.32 Å) bonds per nm², for the two new faces together.", "The slab's two sides differ, so its energy and stress are their means, and any pair of numbers is in the order of the terminations.", "The slab is bare and stoichiometric. A learned potential (PET-OMat) chose its cut.", "The remaining notes are on the crystal's structure and ground state.", "The gap in r²SCAN is typically 20 to 30% too narrow, by our tests."], "caution": "Some of these results are doubtful; see the notes after them.", "values": {"mean_surface_energy_J_per_m2": null, "ionisation_energy_eV": null, "electron_affinity_eV": null}, "structure": {"cell": {"a": 11.254, "b": 6.458, "c": 7.059, "beta": 121.07}, "sites": [["Ga", "4a", 0, 0.0664, 0], ["Ga", "4a", 0.1591, 0.4023, 0.4903], ["S", "4a", 0.0303, 0.4128, 0.1076], ["S", "4a", 0.2021, 0.0893, 0.6343], ["S", "4a", 0.3631, 0.413, 0.117]], "relaxed_in": "r²SCAN", "starting_structure": "a measured one from the Crystallography Open Database", "slab": {"atoms": 50, "thickness_A": 17.5, "surface_cell": {"a": 6.46, "b": 9.72, "gamma": 90.0}}}, "ground_state": {"method": "r²SCAN", "program": "dft", "energy_above_hull_meV_per_atom": 0, "magnetic_order": "none"}, "notes_on_the_results": {"notes": ["As cut, the slab has an electric field inside, from a polar cut or from charge that passes between its sides, and it wasn't relaxed. Another termination of this face needn't have one. Such a field tilts a slab's levels, and makes its energy depend on its thickness. So its figures are unreliable, and none is given as a value."], "on_the_method": {"known_error": "None applies, since it gives no value."}}, "run_times": {"this_property": ["The learned potential PET-OMat, first guess at the structure, which DFT may not use (10 atoms): 11 s on 4 vCPUs (AMD EPYC).", "The learned potential PET-OMat, screening and relaxations of candidate slabs, 4 runs (at most 128 atoms): from 77 s (1 face) to 3.9 min (14 faces) on 16 vCPUs, summing to 8.0 min.", "r²SCAN relaxation in a fixed cell, 5 runs (cell with vacuum): from 95 s (40 atoms, 6 k-points, 6 steps) to 19 min (40 atoms, 36 k-points, 10 steps) on 16 vCPUs, summing to 33 min.", "r²SCAN single point, 12 runs: from 14 s (30 atoms, 12 k-points, cell with vacuum) to 9.1 min (60 atoms, 45 k-points, cell with vacuum) on 16 vCPUs (AMD EPYC), summing to 27 min.", "r²SCAN single point, 6 runs: from 9 s (10 atoms, 60 k-points) to 80 s (40 atoms, 4 k-points, cell with vacuum) on 4 vCPUs (AMD EPYC), summing to 2.5 min.", "r²SCAN single point with band energies, 2 runs (cell with vacuum): 3.0 min (60 atoms, 9 k-points, bands at 17 k-points) and 3.7 min (40 atoms, 72 k-points, bands at 20 k-points) on 16 vCPUs (AMD EPYC).", "r²SCAN single point with band energies, 2 runs (10 atoms, bands at 1 k-point): 7 s (48 k-points) and 7 s (36 k-points) on 4 vCPUs (AMD EPYC).", "HSE06 single point with band energies (10 atoms, 48 k-points, bands at 3 k-points): 72 s on 16 vCPUs (AMD EPYC).", "HSE06 single point, 2 runs (cell with vacuum): 7.4 min (40 atoms, 4 k-points) and 14 min (30 atoms, 12 k-points) on 16 vCPUs (AMD EPYC).", "Together these used 26 vCPU-hours.", "These runs were for 4 cuts of its faces together."]}}